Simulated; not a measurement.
{"formula": "C18H22Cl4N10O3Re2", "space_group": "C2/m", "property": "band gap", "method": {"name": "HSE06, without phonons or spin–orbit coupling, but for the values that name the coupling", "program": "dft", "known_error": ""}, "notes": ["The change that spin–orbit coupling makes to the gap is from HSE06 made self-consistent with it.", "Coordinates of k are in the reciprocal axes of the conventional cell."], "structure": {"cell": {"a": 14.939, "b": 10.677, "c": 8.489, "beta": 95.77}, "sites": [["Re", "4i", 0.1257, 0, 0.9696], ["C", "4i", 0.0955, 0, 0.356], ["C", "4i", 0.3861, 0, 0.3225], ["C", "4i", 0.4578, 0, 0.2203], ["C", "8j", 0.156, 0.2164, 0.3876], ["C", "8j", 0.1632, 0.257, 0.1345], ["C", "8j", 0.1754, 0.3104, 0.2844], ["O", "2a", 0, 0, 0], ["O", "4i", 0.2388, 0, 0.9588], ["N", "4i", 0.3295, 0, 0.4058], ["N", "8j", 0.1355, 0.1131, 0.3014], ["N", "8j", 0.1376, 0.1374, 0.1446], ["H", "4i", 0.0239, 0, 0.3162], ["H", "4i", 0.1056, 0, 0.4851], ["H", "4i", 0.4773, 0, 0.7079], ["H", "8j", 0.0467, 0.4159, 0.8531], ["H", "8j", 0.1548, 0.2152, 0.5144], ["H", "8j", 0.1726, 0.2965, 0.0205], ["H", "8j", 0.1976, 0.4035, 0.3156], ["Cl", "8j", 0.093, 0.1601, 0.7719]], "relaxed_in": "r²SCAN+rVV10", "starting_structure": "a measured one from the Crystallography Open Database"}, "values": {"band_gap_eV": 2.65, "gap_type": "indirect, but nearly direct", "valence_top_at": "zone-boundary point k = (0.5, 0.5, −0.5)", "conduction_bottom_at": "zone-boundary point k = (1, 0, −0.5)", "least_direct_gap_eV": 2.67, "least_direct_gap_at": "zone-boundary point k = (1, 0, −0.5)", "band_gap_with_spin_orbit_eV": 2.56, "least_direct_gap_with_spin_orbit_eV": 2.59}, "ground_state": {"method": "r²SCAN+rVV10", "program": "dft", "energy_above_hull_meV_per_atom": 286, "band_gap_eV": 1.49, "band_gap_with_spin_orbit_eV": 1.39, "magnetic_order": "none"}, "run_times": {"this_property": ["HSE06 single point with band energies (59 atoms, 3×3×3 k-mesh, bands at 5 k-points): 25 s on 32 vCPUs (AMD EPYC).", "HSE06 single point with band energies (59 atoms, 9 k-points, bands at 3 k-points): 28 s on 16 vCPUs (AMD EPYC).", "HSE06+SOC single point with band energies (59 atoms, 9 k-points, bands at 3 k-points): 89 s on 32 vCPUs (AMD EPYC).", "Together these used 68 vCPU-minutes."]}}